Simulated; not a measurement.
{"material": "amorphous SiO₂", "defect": "interstitial H", "method": "These results are calculated by density functional theory, in the hybrid HSE06 unless a key names another functional. The film is modelled by 6 periodic cells, with no surface, which were chosen from 12 for a low energy, a wide gap and few dangling bonds. First the learned potential PET-MAD-S 1.6 quenched them from the melt at about 80 K/ps, with springs to keep hot anions from pairing. r²SCAN then aged each by keeping whichever of over 100 local disturbances lowered it, and r²SCAN+rVV10 relaxed it to zero stress. Plain r²SCAN then relaxed its atoms once more. Each site is a random hollow of a cell. The film only relaxes about the defect, and isn't melted or annealed with it, so an impurity that was there during growth may be bonded otherwise. The search can move the defect by a bond or more, and to another place at each charge. Our plane-wave PAW DFT code relaxed each charge at fixed volume and spin, first in r²SCAN (500 eV) from distorted starts and from the neighbouring charges' structures, and then in HSE06 (450 eV) from the best of those, at the k-point (¼, ¼, ¼), with Γ too for the band edges. Spin–orbit coupling and zero-point motion are left out. Charged cells have Kumagai and Oba's correction, and vertical levels that of Gake et al., both in our own code, with the film's dielectric constants from perturbation theory in r²SCAN, at Γ in one to three of its cells.", "known_error": "In our tests, mostly on vacancies, H and main-group guests in oxides and nitrides, a site's thermodynamic level in HSE06 moved by 0.05 eV in VASP at the same structures (root mean square), by 0.2 in a cell four times as large, and by 0.2 with 60% more starts, which moved a mean of six sites by 0.1. Most hardly moved, and a few by 1 eV or more. Those starts moved HSE06's vertical levels by 0.4 eV, and formation energies in both HSE06 and r²SCAN by 0.2, apart from two sites in Si₃N₄. Where we compared them, HSE06's gaps of such cells lay from about 1.5 eV under measured ones (SiO₂ and AlN) to about 1 over (Nb₂O₅), so whether a level near an edge is in a real film's gap isn't settled.", "check_against_measurements": "In HSE06, eleven vertical levels in amorphous oxides were 0.9 eV from measured absorption, photoemission and detrapping energies (root mean square), which misses our bar of 0.6, though an absorption also has the attraction that these leave out. The error in a change was 1.2 eV, against 2.1 for predicting none. HSE06's thermodynamic levels in two silicate glasses failed against redox potentials in melts: under 80% of pairs were in order, and changes were worse than predicting none. A melt compensates each charge and these cells don't, and the errors follow the defect's charge, by about 1 eV for each unit.", "warnings": ["Some of these results are doubtful; see the notes after them."], "definitions": "A level is the Fermi level at which two relaxed charges are equal in energy, whatever barrier lies between them. A vertical level keeps the atoms of its first charge, and has no attraction between electron and hole. Each method's edges are its own highest filled and lowest empty levels of the same cell with nothing added. They can be tail states, and they and the film's own traps can lie on the miscoordinated atoms that a fast quench leaves. U is the level at which a charge gains an electron less that at which it loses one. It is given only at sites where every carrier is on or beside the defect, so its mean needn't be the difference of the mean levels. A carrier counts as spread if under about half of it lies in a sphere of 15 atoms' volume. So small a cell can't hold a shallow, hydrogen-like state. A state with no unpaired electron is spin-restricted. Each method has its own state of each charge, which is the lowest that it found, except that one with a spread carrier has to be 0.7 eV lower to count, and one with a carrier trapped elsewhere 0.5 eV. Charges that weren't tried can be lower, as the film itself can trap further carriers. A bond is any contact within 0.45 Å of the covalent radii's sum that no third atom bridges at over 80°. Formation energies have the Fermi level at the method's own valence edge, and exchange atoms with H₂ molecules. They leave out what the glass itself gained, where undoing the defect shows a gain. An atom's spin or share is that in its Voronoi cell.", "charges_tried": ["+1", "0", "−1"], "site": "6 of 12", "place_angstrom": [6.43, 7.51, 8.96], "the_host_cells_atoms_by_number_of_bonds_in_r2scan": {"O": {"2": 72}, "Si": {"4": 36}}, "structure_before_relaxing_made_from_the_r2scan_host": {"lattice_angstrom": [[11.895, -0.315, -0.535], [-0.315, 11.763, -0.245], [-0.535, -0.245, 11.568]], "positions_angstrom": {"O1": [7.01, 2.31, 7.44], "O2": [3.79, 7.68, 5.48], "O3": [6.27, 6.72, 5.61], "O4": [5.13, 6.77, 0.76], "O5": [3.93, 9.84, 2.13], "O6": [6.2, 2.15, 0.77], "O7": [4.77, 0.91, 2.58], "O8": [8.99, 0.63, 6.83], "O9": [10.83, 5.07, 5.82], "O10": [11.4, 1.51, 8.77], "O11": [4.18, 3.23, 3.4], "O12": [0.66, 2.2, 5.0], "O13": [10.05, 10.08, 6.47], "O14": [0.04, 6.63, 8.41], "O15": [2.13, 10.5, 0.28], "O16": [8.41, 5.44, 6.81], "O17": [2.08, 1.24, 6.97], "O18": [3.14, 10.77, 6.29], "O19": [2.69, 3.73, 0.5], "O20": [10.22, 3.77, 8.01], "O21": [8.09, 3.7, -0.16], "O22": [11.34, 9.87, 0.41], "O23": [8.19, 1.07, -0.55], "O24": [7.39, 6.51, 1.95], "O25": [7.14, 1.1, 5.07], "O26": [2.71, 5.65, 10.67], "O27": [1.07, 5.8, 0.58], "O28": [11.13, 7.71, 5.82], "O29": [10.66, 0.18, 4.89], "O30": [2.34, 1.82, 2.39], "O31": [4.39, 5.68, 4.0], "O32": [10.57, 6.44, 10.13], "O33": [2.72, 7.92, 7.86], "O34": [10.15, 0.17, 10.63], "O35": [3.76, 1.35, 0.21], "O36": [8.92, 3.07, 5.81], "O37": [5.31, 3.92, 5.64], "O38": [3.78, 5.61, 7.1], "O39": [8.96, 4.37, 2.26], "O40": [5.44, 11.28, 0.52], "O41": [9.53, -0.34, 1.28], "O42": [0.64, 4.11, 9.96], "O43": [2.88, 8.02, 0.55], "O44": [6.59, 4.36, 3.34], "O45": [10.07, 8.13, 8.19], "O46": [5.7, 10.63, 5.77], "O47": [10.46, 4.79, 0.2], "O48": [4.04, 7.93, 10.1], "O49": [5.84, 2.22, 9.77], "O50": [2.49, 10.02, 9.41], "O51": [0.55, 3.34, 7.46], "O52": [8.44, 6.0, 4.28], "O53": [2.68, 3.6, 5.96], "O54": [6.37, 9.0, 1.28], "O55": [4.45, 3.1, 7.88], "O56": [3.46, 1.0, 4.77], "O57": [0.42, 8.62, 10.13], "O58": [10.0, 2.28, 0.91], "O59": [5.52, 7.82, 3.32], "O60": [1.1, 1.72, 0.12], "O61": [11.25, 7.17, 1.14], "O62": [8.12, 10.59, 4.76], "O63": [6.15, 10.86, 3.13], "O64": [8.51, 7.96, 6.07], "O65": [1.36, 9.08, 2.39], "O66": [5.13, 0.51, 7.88], "O67": [4.7, 9.65, 8.07], "O68": [0.16, 11.23, 9.79], "O69": [-0.16, 0.5, 3.05], "O70": [0.94, 11.39, 4.85], "O71": [10.65, 9.41, 2.6], "O72": [1.41, 6.48, 6.14], "Si73": [6.69, 2.12, 11.11], "Si74": [2.58, 0.16, 5.86], "Si75": [11.22, 7.31, 8.96], "Si76": [-0.22, 8.99, 2.05], "Si77": [2.59, 9.38, 1.37], "Si78": [11.45, 6.03, 0.0], "Si79": [4.05, 4.07, 6.67], "Si80": [5.48, 10.26, 1.8], "Si81": [9.93, 8.48, 6.62], "Si82": [5.12, 0.99, 1.01], "Si83": [1.14, 10.05, 10.3], "Si84": [6.65, 11.24, 4.6], "Si85": [9.39, 3.79, 0.82], "Si86": [8.01, 1.81, 6.27], "Si87": [10.57, 10.74, 1.59], "Si88": [7.88, 6.53, 5.71], "Si89": [9.61, 0.86, 0.18], "Si90": [4.62, 10.83, 6.95], "Si91": [1.51, 4.69, 11.2], "Si92": [9.32, 11.23, 5.64], "Si93": [5.01, 7.03, 4.63], "Si94": [6.11, 7.49, 1.82], "Si95": [2.91, 6.91, 6.63], "Si96": [7.85, 5.31, 2.94], "Si97": [2.47, 2.16, 0.8], "Si98": [-0.25, 3.35, 8.85], "Si99": [0.13, 0.71, 4.62], "Si100": [1.46, 2.62, 6.36], "Si101": [9.59, 4.33, 6.61], "Si102": [5.17, 4.27, 4.07], "Si103": [5.61, 2.02, 8.21], "Si104": [-0.3, 0.79, 10.53], "Si105": [3.52, 8.88, 8.88], "Si106": [3.64, 1.73, 3.36], "Si107": [3.45, 6.96, 11.27], "Si108": [-0.07, 6.61, 6.78], "H109": [6.43, 7.51, 8.96]}}, "gap_in_hse06_ev": 7.48, "gap_in_r2scan_ev": 6.37, "levels": [{"charges": "+1/0", "above_valence_edge_in_hse06_ev": 4.81, "below_conduction_edge_in_hse06_ev": 2.67, "above_valence_edge_in_r2scan_ev": 3.78, "notes_on_hse06": ["Here a carrier lies mainly on the film's atoms beyond the defect's first neighbours at charge 0, in a trap that the film has anyway or that the defect made."]}, {"charges": "0/−1", "above_valence_edge_in_hse06_ev": 3.84, "below_conduction_edge_in_hse06_ev": 3.64, "above_valence_edge_in_r2scan_ev": 3.03, "notes_on_hse06": ["Here a carrier lies mainly on the film's atoms beyond the defect's first neighbours at charge 0, in a trap that the film has anyway or that the defect made."]}, {"charges": "+1/−1", "above_valence_edge_in_hse06_ev": 4.33, "below_conduction_edge_in_hse06_ev": 3.15, "above_valence_edge_in_r2scan_ev": 3.41}], "states_in_hse06": [{"charge": "+1", "unpaired_electrons": 0, "carriers": "on or beside the defect", "lowest_of_the_charges_tried_at_fermi_levels": "below 4.33 eV", "formation_energy_in_hse06_ev": -3.07, "formation_energy_in_r2scan_ev": -2.13, "correction_included_in_hse06_ev": 0.46, "bonds_of_the_added_H": "O at 1.02 Å", "unpaired_electrons_tried_in_either_method": [0], "starts": {"HSE06": 2, "r²SCAN": 25}, "largest_force_ev_per_angstrom": 0.042, "relaxed_positions_of_atoms_that_moved_over_0.15_angstrom": {"O15": [1.89, 10.47, 0.28], "O22": [11.43, 9.92, 0.51], "H109": [11.8, 10.0, 11.73]}}, {"charge": "0", "unpaired_electrons": 1, "carriers": "some trapped elsewhere in the film", "formation_energy_in_hse06_ev": 1.75, "formation_energy_in_r2scan_ev": 1.65, "bonds_of_the_added_H": "O at 0.96 Å", "atoms_with_most_spin": [{"atom": "Si76", "spin": 0.72, "from_the_added_atom_angstrom": 3.3, "bonds": "O at 1.62, O at 1.64, O at 1.65 Å"}], "other_minima": [{"uncorrected_energy_over_this_in_hse06_ev": 0.57, "unpaired_electrons": 1, "carriers": "on or beside the defect"}, {"uncorrected_energy_over_this_in_hse06_ev": 1.0, "unpaired_electrons": 1}], "unpaired_electrons_tried_in_either_method": [1], "starts": {"HSE06": 3, "r²SCAN": 29}, "largest_force_ev_per_angstrom": 0.011, "relaxed_positions_of_atoms_that_moved_over_0.15_angstrom": {"O1": [6.9, 2.45, 7.38], "O8": [8.75, 0.62, 7.06], "O10": [11.5, 1.53, 8.65], "O12": [0.51, 2.2, 5.11], "O13": [9.68, 9.99, 6.92], "O19": [2.87, 3.68, 0.41], "O22": [11.74, 11.05, 0.47], "O27": [1.19, 5.65, 0.69], "O28": [11.01, 7.79, 6.03], "O29": [10.83, 0.12, 5.63], "O32": [10.71, 6.36, 10.33], "O34": [10.09, 0.35, 10.42], "O41": [9.57, -0.44, 1.05], "O45": [9.87, 7.88, 8.39], "O47": [10.57, 4.67, 0.31], "O51": [0.62, 3.48, 7.47], "O60": [1.15, 1.83, -0.02], "O61": [11.43, 6.95, 1.38], "O64": [8.37, 7.86, 6.17], "O69": [-0.78, 0.44, 3.58], "O71": [10.66, 9.33, 2.13], "O72": [1.31, 6.6, 6.16], "Si75": [11.18, 7.23, 9.08], "Si76": [-0.05, 8.53, 2.84], "Si78": [11.58, 5.9, 0.17], "Si81": [9.73, 8.39, 6.86], "Si92": [9.21, 11.21, 6.0], "Si99": [-0.05, 0.67, 4.96], "H109": [12.14, 10.64, 12.2]}}, {"charge": "−1", "unpaired_electrons": 0, "lowest_of_the_charges_tried_at_fermi_levels": "above 4.33 eV", "formation_energy_in_hse06_ev": 5.59, "formation_energy_in_r2scan_ev": 4.68, "correction_included_in_hse06_ev": 0.33, "bonds_of_the_added_H": "Si at 1.47 Å", "other_minima": [{"uncorrected_energy_over_this_in_hse06_ev": 1.71, "unpaired_electrons": 0, "carriers": "some trapped elsewhere in the film"}], "unpaired_electrons_tried_in_either_method": [0], "starts": {"HSE06": 2, "r²SCAN": 21}, "largest_force_ev_per_angstrom": 0.022, "relaxed_positions_of_atoms_that_moved_over_0.15_angstrom": {"O3": [6.29, 6.9, 5.59], "O4": [5.4, 6.59, 0.19], "O5": [3.71, 9.7, 2.46], "O6": [6.23, 1.74, 0.67], "O7": [4.87, 1.18, 2.71], "O8": [9.1, 0.73, 6.82], "O11": [4.09, 3.58, 3.37], "O13": [10.02, 10.12, 6.64], "O15": [2.12, 10.33, 0.36], "O18": [3.32, 10.93, 6.15], "O19": [2.79, 3.67, 0.34], "O21": [8.0, 3.57, 0.02], "O23": [8.29, 1.03, -0.67], "O24": [7.42, 6.35, 1.84], "O27": [1.02, 5.65, 0.58], "O29": [10.89, 0.08, 5.02], "O30": [2.39, 1.98, 2.42], "O31": [4.77, 6.1, 3.63], "O33": [2.63, 8.12, 7.71], "O35": [3.76, 1.15, 0.35], "O37": [5.14, 4.31, 5.57], "O38": [3.64, 5.71, 7.25], "O40": [5.2, 10.93, 0.95], "O43": [3.13, 7.92, 0.62], "O46": [5.93, 10.74, 5.94], "O47": [10.41, 4.64, 0.16], "O48": [3.95, 7.93, 9.92], "O51": [0.4, 3.23, 7.41], "O53": [2.59, 3.7, 6.07], "O54": [6.27, 8.78, 1.38], "O55": [4.54, 3.23, 7.82], "O56": [3.52, 1.35, 4.83], "O59": [5.53, 8.66, 3.71], "O61": [11.11, 7.02, 1.1], "O62": [8.25, 10.68, 4.76], "O65": [1.27, 8.78, 2.31], "O70": [1.16, 11.46, 4.68], "Si74": [2.71, 0.31, 5.77], "Si76": [-0.31, 8.83, 2.01], "Si77": [2.59, 9.2, 1.45], "Si78": [11.4, 5.88, -0.02], "Si79": [3.98, 4.23, 6.69], "Si80": [5.38, 9.79, 2.34], "Si82": [5.11, 0.7, 1.2], "Si90": [4.72, 10.95, 6.97], "Si93": [5.11, 7.41, 4.55], "Si94": [6.72, 7.36, 0.78], "Si102": [5.17, 4.58, 3.97], "Si106": [3.7, 2.02, 3.37], "Si107": [3.51, 6.91, 11.11], "H109": [7.16, 7.34, 11.27]}}], "notes_on_the_results": {"warnings": ["HSE06 often shares a hole between two O in silica, as at five of our six sites of Al there, where spin resonance finds it on one."]}}